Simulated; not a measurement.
{"formula": "KPb2Br5", "space_group": "I4/mcm", "property": "lattice thermal conductivity", "of": {"temperature_K": 600}, "method": {"name": "the phonons' Boltzmann equation with three-phonon, four-phonon and isotope scattering, and wave-like tunnelling between branches, on forces from r²SCAN+rVV10", "program": "The DFT code, phono3py 4.13 and FourPhonon 1.3, with our own scripts for the force constants", "known_error": "In our tests near 300 K, some in PBEsol, crystals that were too anharmonic for this method or had imaginary modes came out at 0.3 to 4 times the measured value."}, "notes": ["The crystal is taken as perfectly ordered, and any mixing of its elements on one kind of site, as in a solid solution, would usually lower the conductivity, and greatly if their masses differ widely.", "An element's sites are numbered in the order in which the structure lists them.", "Wavevectors q are in the reciprocal axes of the conventional cell.", "The vibrations are calculated without spin–orbit coupling, which can shift them with such heavy atoms.", "The remaining notes are on the crystal's structure and ground state.", "Without spin–orbit coupling, the gap in r²SCAN+rVV10 of a halide of Tl or Pb is typically about 10% too narrow.", "With spin–orbit coupling a gap in r²SCAN+rVV10 is usually too narrow, so it needn't be nearer the real one than the gap without."], "caution": "Some of these results are doubtful; see the notes after them.", "values": {"conductivity_W_per_m_K": null}, "structure": {"cell": {"a": 8.353, "c": 14.127}, "sites": [["K", "4a", 0, 0, 0.25], ["Pb", "8h", 0.1622, 0.6622, 0], ["Br", "4c", 0, 0, 0], ["Br", "16l", 0.156, 0.656, 0.3596]], "relaxed_in": "r²SCAN+rVV10", "starting_structure": "a calculated one from the Materials Cloud three-dimensional crystals database, as copied in the data set Massive Atomic Diversity"}, "ground_state": {"method": "r²SCAN+rVV10", "program": "dft", "energy_above_hull_meV_per_atom": 0, "magnetic_order": "none"}, "notes_on_the_results": {"notes": ["The conductivity isn't settled, since in displacements as large as thermal motion's at 600 K the cubic forces are 36.2% of the harmonic ones, and we trust force constants of the lattice at rest only up to 30%. The fitted force constants give no imaginary phonon.", "Its phonons' widths are on average 29.6% of their frequencies, counting none as over 100%, where we trust this perturbation theory only up to 8%. Without four-phonon scattering, whose calculated rates are unsure once they are so high, the mean width would be 16.4%. The solution itself came to 0.26 W/(m K), as a mean over directions. That and the figures below may be far off, and count as no values. In our tests, crystals that were too anharmonic mostly came out at 0.4 to 0.9 times their measured conductivities, but CuI at 4 times. The force constants were fitted to the forces in 68 randomly displaced supercells, with Born charges found by perturbation theory with r²SCAN.", "By direction, the solution came to 0.30 W/(m K) in the plane of a and b, and 0.19 along c.", "The heat capacity is 1.34 MJ/(m³ K). In displacements as large as classical thermal motion's, the cubic forces are 36% of the harmonic ones. The strongest bonds set that figure, which says little of a loosely held atom. Over all the modes, most of which carry little heat, the phonons' widths are on average 29.6% of their frequencies, and would be 16.4% without four-phonon scattering. Four-phonon collisions make 30% of the scattering of those that carry the heat.", "Half of the heat is carried by phonons below 23 cm⁻¹, and nine tenths below 78, in a spectrum that reaches 157. Half is carried by free paths of over 2.2 nm, in modes that hold 0.99% of the heat capacity. Half is carried by phonons that are faster than 1.2 km/s, and half by those that live longer than 1.7 ps. These medians follow whichever modes still carry the heat, so more scattering can raise them.", "By frequency, in steps of 20 cm⁻¹ from zero, the shares of the heat are 41, 31, 13, 5, 3, 2 and 4%, with 1% above 140. By branch, counted from the lowest at each wavevector, the first 6 carry 18, 23, 22, 2, 2 and 5%, and the other 42 together 29%.", "These are the 8 modes with the largest shares of the heat on this mesh of 490 wavevectors, each with its number of equivalent wavevectors, its frequency, speed and lifetime, and their joint share: branch 3 at q = (1/7, 0, 0), ×4, 15 cm⁻¹, 2.6 km/s, 5.0 ps, 4.7%; branch 2 at q = (1/7, 0, 0), ×4, 10 cm⁻¹, 1.8 km/s, 10 ps, 4.3%; branch 2 at q = (1/7, 0, 1/5), ×8, 12 cm⁻¹, 1.6 km/s, 6.1 ps, 3.5%; branch 3 at q = (1/7, 0, 1/5), ×8, 18 cm⁻¹, 2.4 km/s, 2.9 ps, 3.4%; branch 1 at q = (1/7, 0, 1/5), ×8, 10 cm⁻¹, 1.2 km/s, 10.0 ps, 3.4%; branch 3 at q = (1/7, 1/7, 1/5), ×8, 25 cm⁻¹, 2.6 km/s, 2.3 ps, 2.9%; branch 3 at q = (0, 0, 1/5), ×2, 10 cm⁻¹, 2.0 km/s, 12 ps, 2.7%; branch 3 at q = (1/7, 1/7, 0), ×4, 23 cm⁻¹, 2.8 km/s, 2.8 ps, 2.4%. The modes nearest Γ also stand for the longer waves that the mesh misses, so their shares, and those of the lowest frequencies, depend on the mesh. The four-phonon rates are sampled at random, so the lifetime and share of a mode that is scattered mostly that way can be far off.", "It would be 20% higher without four-phonon scattering, the same with one isotope of each element, and the same by relaxation times. Tunnelling between modes gives 61% of it, or 0.16 W/(m K), which is left out of the shares of the heat above. Our own correction for the longest sound waves, which phono3py's mesh samples poorly, gives 5% of the conductivity. In grains of 100 nm, whose walls scatter every phonon, it is 0.26 W/(m K), or 100% as much. That includes 0.16 W/(m K) of tunnelling, which was calculated again with the walls' scattering added to the modes' widths. Of the heat in those grains, tunnelling aside, half is carried below 25 cm⁻¹ and nine tenths below 82, and the lowest three branches carry 60%. With tunnelling, the conductivity within such a grain is 0.29 W/(m K) along a, 0.29 along b and 0.19 along c. Tunnelling isn't calculated again for the mean values without four-phonon scattering and with one isotope of each element, but is held at 0.16 W/(m K).", "By the fitted force constants, the lowest optical mode at Γ is 32 cm⁻¹, moving the atoms mostly along c, with 84% of its kinetic energy on Pb and 11% on Br (11% on Br2); and the lowest mode of the waves that double the cell, at the zone-boundary point q = (0, 0, 1), is 20 cm⁻¹, moving the atoms mostly perpendicular to c, with 74% of its kinetic energy on Pb and 26% on Br (20% on Br2). Under 40 cm⁻¹ the fit can be off by tens of cm⁻¹, and can hide a weak instability. A mode can be low because its atoms are heavy, so these shares needn't show which atom is held most loosely.", "At 600 K its phonons are strongly damped. Heat then also shifts their frequencies, which is left out, and can change the value by a third or more.", "A separate calculation of its harmonic spectrum, by frozen waves, found no imaginary mode at its own wavevectors."]}, "run_times": {"this_property": ["Drawing of randomly displaced supercells: 1 s on 4 vCPUs (AMD EPYC).", "r²SCAN+rVV10 single point, 68 runs: from 7 s (48 atoms, 4 k-points) to 37 s (80 atoms, 2 k-points) on 16 vCPUs, summing to 14 min.", "r²SCAN+rVV10 single point, 4 runs: from 15 s to 19 s (both of those: 48 atoms, 2 k-points) on 4 vCPUs (AMD EPYC), summing to 68 s.", "r²SCAN DFPT permittivity and Born charges with their ground state (16 atoms, 3×3×3 k-mesh, further k-points of its own for the field's response): 9 s on 16 vCPUs (AMD EPYC).", "phono3py and FourPhonon, phonon Boltzmann transport with three-phonon scattering and randomly sampled four-phonon processes, after a fit of force constants to given forces (16 atoms, 490 three-phonon q-points): 3.8 min on 16 vCPUs (AMD EPYC).", "Together these used 4.8 vCPU-hours."]}}